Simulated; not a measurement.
{"formula": "Cu2CdSiSe3S", "space_group": "Cm", "property": "quasiparticle band gap", "method": {"name": "G₀W₀ from r²SCAN with the DFT code's correction for the incomplete basis, without phonons or spin–orbit coupling, but for the values that name the coupling", "program": "The DFT code, with the basis correction from", "known_error": "In our tests on 40 compounds of Cu, G₀W₀ from r²SCAN with the basis correction and the self-energy's diagonal alone missed 26 measured band gaps by 0.3 eV on average (by 14% in the median) and by 0.8 at worst, and was too wide in 6 and too narrow in 20. It lay from 0.19 eV below to 0.78 eV above the 14 measured optical gaps, which excitons can lower, and differed from them by 7% in the median. Spin–orbit coupling was included in those tests."}, "notes": ["For the gap with spin–orbit coupling, each band edge is moved as the coupling moves it in r²SCAN."], "values": {"band_gap_eV": 1.72, "gap_type": "direct", "valence_top_at": "Γ", "conduction_bottom_at": "Γ", "least_direct_gap_eV": 1.72, "numerical_error_eV": 0.25, "quasiparticle_weight_at_valence_top": 0.71, "quasiparticle_weight_at_conduction_bottom": 0.78, "gap_between_the_same_states_in_r²SCAN_eV": 0.92, "gap_between_the_same_states_with_bare_exchange_eV": 9.4, "band_gap_with_spin_orbit_eV": 1.7, "least_direct_gap_with_spin_orbit_eV": 1.7}, "structure": {"cell": {"a": 7.996, "b": 8.022, "c": 6.658, "beta": 126.3}, "sites": [["Cu", "4b", 0, 0.2357, 0], ["Cd", "2a", 0.4883, 0, 0.4791], ["Si", "2a", 0.9994, 0, 0.4806], ["Se", "2a", 0.6423, 0, 0.2172], ["Se", "4b", 0.1274, 0.2235, 0.7484], ["S", "2a", 0.0897, 0, 0.2321]], "relaxed_in": "r²SCAN", "starting_structure": "a calculated one from the Open Quantum Materials Database"}, "ground_state": {"method": "r²SCAN", "program": "dft", "energy_above_hull_meV_per_atom": 7, "band_gap_eV": 0.92, "magnetic_order": "none"}, "notes_on_the_results": {"notes": ["On 60 k-points, with the screening and the empty bands cut off at 100 eV, G₀W₀'s gap is an unconverged 1.29 eV between the final edge states. Extrapolating the mesh, from 32 and 60 points, changes that by +0.05 eV. The DFT code's own correction for the incomplete basis, taken from two further runs on that finer mesh, one without it and one with it and with the program's own choice of bands and screening cutoff, changes it by +0.38 eV. The numerical error is about ±0.25 eV, mostly from the basis. The basis's share of that error isn't measured for this crystal, but is taken as 40% of the correction, and at least 0.25 eV.", "The compact d levels of Cu converge very slowly with the basis in GW, so where they form a band edge, the gap rests on the DFT code's correction for that basis, and may be off by a few tenths of an eV.", "As is usual, this G₀W₀ takes only the self-energy's diagonal, and linearises the quasiparticle equation. The weights Z are from the runs without the basis correction.", "The DFT code gives the quasiparticle levels and their correction for the basis, and our own scripts extrapolate them in k-points and interpolate them onto a denser mesh of k-points."]}, "run_times": {"this_property": ["G₀W₀@r²SCAN quasiparticle energies with their ground state (8 atoms, 32 k-points, 449 bands, 100 eV screening cutoff): 44 s on 4 vCPUs (AMD EPYC).", "G₀W₀@r²SCAN quasiparticle energies with their ground state (8 atoms, 60 k-points, 449 bands, 100 eV screening cutoff): 21 s on 16 vCPUs (AMD EPYC).", "r²SCAN single point with band energies (8 atoms, 128 k-points, bands at 19 k-points): 17 s on 4 vCPUs (AMD EPYC).", "G₀W₀@r²SCAN quasiparticle energies without the basis correction, with their ground state (8 atoms, 60 k-points, 449 bands, 100 eV screening cutoff): 4.8 min on 4 vCPUs (Intel Xeon).", "G₀W₀@r²SCAN quasiparticle energies with the basis correction, with their ground state (8 atoms, 60 k-points, 295 bands, 100 eV screening cutoff): 5.1 min on 4 vCPUs (Intel Xeon).", "r²SCAN+SOC single point with band energies (8 atoms, 100 k-points, with a search for the band edges over many further k-points): 15 s on 16 vCPUs (AMD EPYC).", "Together these used 53 vCPU-minutes."]}}